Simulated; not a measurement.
{"formula": "ZnGeP2", "space_group": "I-42d", "property": "the elastic constants, and the bulk, shear and Young's moduli, in HSE06+D3", "method": {"name": "small strains in HSE06, starting from the crystal as relaxed in HSE06+D3", "program": "dft", "run_in": "HSE06+D3", "as_run": ["The DFT code strained the relaxed crystal in HSE06+D3. Its stresses are corrected for a coarse k-mesh by runs of r²SCAN+rVV10."], "in_general": "The crystal is relaxed in HSE06, with D3 dispersion if its ground state is in HSE06+D3 or has layers, chains or molecules, and strained slightly along each independent direction, in its magnetic order. Each cell's atoms are relaxed on a coarse k-mesh, and r²SCAN's change of stress on a fine one corrects for that, except in magnetic, correlated or nearly gapless insulators. The moduli are Hill's means at 0 K. The DFT code relaxes the crystal and each strained cell's atoms, and gives the stresses. Our own scripts combine them and fit the constants."}, "notes": ["The DFT code strained the relaxed crystal in HSE06+D3. Its stresses are corrected for a coarse k-mesh by runs of r²SCAN+rVV10."], "structure": {"cell": {"a": 5.406, "c": 10.609}, "sites": [["Zn", "4a", 0, 0, 0], ["Ge", "4b", 0, 0, 0.5], ["P", "8d", 0.2562, 0.25, 0.125]], "relaxed_in": "HSE06+D3", "starting_structure": "a measured one from the Crystallography Open Database"}, "values": {"bulk_modulus_in_HSE06+D3_in_GPa": 91, "shear_modulus_in_HSE06+D3_in_GPa": 56, "Young's_modulus_in_HSE06+D3_in_GPa": 139}, "notes_on_the_results": {"notes": ["Elastic constants in GPa (atoms relaxed under strains of about 1%, x along a and y in the plane of a and b): C₁₁ = 142, C₁₂ = 64.4, C₁₃ = 67.1, C₃₃ = 142, C₄₄ = 72.3, C₆₆ = 70.8.", "A polycrystal, by Hill's mean: bulk modulus 91.5 GPa, shear modulus 55.5 GPa, Young's modulus 139 GPa, Poisson's ratio 0.25.", "Held at the hybrid's lattice and not its own, and with its atoms relaxed, r²SCAN+rVV10 gives a bulk modulus of 93.8 GPa and a shear modulus of 56.3 GPa."]}, "run_times": {"this_calculation": ["r²SCAN+rVV10 relaxation in a fixed cell for the elastic constants (8 atoms, 147 k-points, 3 steps): 35 s on 4 vCPUs (Intel Xeon).", "r²SCAN+rVV10 relaxation in a fixed cell for the elastic constants, 4 runs (8 atoms, 147 k-points): from 27 s (5 steps) to 32 s (4 steps) on 16 vCPUs, summing to 1.9 min.", "HSE06+D3 relaxation in a fixed cell for the elastic constants, 4 runs (8 atoms, 32 k-points, 3 steps): 42 s to 7.0 min each on 16 vCPUs (Intel Xeon), summing to 12 min.", "r²SCAN+rVV10 single point for the elastic constants, 8 runs (8 atoms): from 13 s (32 k-points) to 53 s (147 k-points) on 4 vCPUs (Intel Xeon), summing to 5.0 min.", "Together these used 4.1 vCPU-hours."]}}